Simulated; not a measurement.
{"material": "Fe(110) on Ta₂C(01−12) (anti-CdI₂ structure)", "family": "metal films on conducting carbides and nitrides", "design": {"metal": "Fe(110)", "substrate": "Ta2C(01-12)"}, "interface": "Fe(110) on Ta₂C(01−12) (anti-CdI₂ structure)", "metal_structure": "bcc", "model": "A clean film on a clean face, at 0 K. It is strained to a common cell with at least six of its atoms to a layer, and never to a smaller one or a multiple of that, even where the two lattices match, so it usually meets the face at many different sites. The work of adhesion is the work to part them, or twice the metal's surface energy if that is less. The contact angle follows from it by the Young–Dupré equation.", "method": "r²SCAN+rVV10 with PAW at 450 eV, in the DFT code. The learned potential PET-MAD searched for the face's reconstruction and the film's placing, and DFT relaxed the lowest that it found, with the ceramic's lower half held and the film's outer layers rigid. There is no dipole correction. Each material's crystal and surface energy, and an insulator's band edges, were calculated once beforehand, and aren't among this design's timed runs.", "check_against_measurements": {"summary": "The work of adhesion was compared with published wetting, mostly read at second hand (Samsonov 1980, Xiao 1996, Nicholas 1998, Frage 2002, and others). Nearly all is of liquid drops, whose works were divided by 0.78, the median ratio of the liquids' measured tensions to the calculated surface energies. Only six pairs on these crystals were scored, too few for a verdict. Changes between Ag, Cu, Co and Ni on TiN were 0.89 J/m² off, against 1.68 for predicting none. The one change of substrate was 2.7 J/m² off, against a single doubtful angle for Co on ZrN, so the least change is supported only for a change of metal. On TiN and TiC, Ag, Cu, Co and Sn came out 0.5 to 1.2 J/m² too high. Pairs that reacted in the laboratory or were disputed were left out, though some are allowed here, such as Co on TiC. The angle was not scored, and the height is unchecked. Those six are all on the rock salt structure. Two that were found later, Cu on Mo₂C and Ag on Ti₂SnC, were missed by 0.1 and 0.2 J/m². The second was calculated to wet fully, so its value is just twice silver's surface energy. The other structures are unchecked, as are films of Sb, Bi and compounds.", "properties": {"work of adhesion": {"bar": "missed, with an error in a change of 1.30 J/m² where at most 0.45 was allowed, on 4 independent changes where 8 were needed", "least_change_taken_as_resolved": "1.5 J/m²"}}}, "warnings": ["PET-MAD has no spin and distorts iron films, so this placing is little better than random. A defect left in the film can lower the work by about 0.25 J/m².", "The pair was screened for reactions by a potential with no spin, which can miss this metal's."], "work_of_adhesion_J_per_m2": 3.25, "work_to_part_J_per_m2": 3.25, "work_to_part_before_sides_relax_J_per_m2": 5.19, "work_to_part_by_PET_MAD_J_per_m2": 4.88, "given_back_as_sides_relax_J_per_m2": {"film": 1.73, "ceramic": 0.2}, "contact_angle_degrees": 82, "metal_surface_energy_J_per_m2": 2.84, "ceramic_surface_energy_mean_of_both_faces_J_per_m2": 3.46, "first_layer_above_highest_ceramic_atom_angstrom": 1.73, "first_layer_to_nearest_ceramic_atom": {"Fe–Ta": {"least_angstrom": 2.41, "mean_angstrom": 2.66, "film_atoms": 8, "film_atoms_near_the_least": 6, "near_means_within_angstrom": 0.35}, "Fe–C": {"least_angstrom": 2.01, "mean_angstrom": 3.05, "film_atoms": 8, "film_atoms_near_the_least": 2, "near_means_within_angstrom": 0.35}}, "in_the_top_angstrom_of_a_cell_of_the_bare_face": "2 Ta and 1 C", "area_angstrom2": 45.3, "film_principal_strains": [0.0142, -0.0317], "angle_as_laid_between_film_shortest_in_plane_bond_and_face_shortest_repeat_degrees": 21.4, "k_mesh": [4, 4, 1], "crystals": ["Ta₂C is indexed in P-3m1, with a = 3.103 Å, c = 4.933 Å, as DFT relaxed it. It started from the Crystallography Open Database's entry 8101059, which PET-MAD relaxed first."], "structure_relaxed_by_PET_MAD": {"cell_angstrom": [[6.206, 0.0, 0.0], [0.0, 7.295, 0.0], [0.0, 0.0, 25.99]], "elements": ["Ta", "Ta", "C", "C", "Ta", "Ta", "Ta", "Ta", "C", "C", "Ta", "Ta", "Ta", "Ta", "C", "C", "Ta", "Ta", "Ta", "Ta", "C", "C", "Ta", "Ta", "Ta", "Ta", "C", "C", "Ta", "Ta", "Fe", "Fe", "Fe", "Fe", "Fe", "Fe", "Fe", "Fe", "Fe", "Fe", "Fe", "Fe", "Fe", "Fe", "Fe", "Fe", "Fe", "Fe", "Fe", "Fe", "Fe", "Fe", "Fe", "Fe", "Fe", "Fe", "Fe", "Fe", "Fe", "Fe", "Fe", "Fe"], "positions_angstrom": [[1.553, 5.422, 5.5], [4.656, 5.422, 5.5], [0.001, 3.929, 5.597], [3.104, 3.929, 5.597], [1.553, 2.494, 6.101], [4.656, 2.494, 6.101], [0.001, 0.162, 7.158], [3.104, 0.162, 7.158], [1.552, 5.945, 7.527], [4.655, 5.945, 7.527], [0.001, 4.449, 7.847], [3.104, 4.449, 7.847], [1.551, 2.131, 8.99], [4.654, 2.131, 8.99], [0.0, 0.624, 9.308], [3.103, 0.624, 9.308], [1.548, 6.431, 9.661], [4.656, 6.435, 9.626], [0.008, 4.106, 10.78], [3.097, 4.111, 10.764], [1.549, 2.62, 11.138], [4.653, 2.593, 11.105], [0.015, 1.108, 11.53], [3.075, 1.098, 11.506], [1.558, 6.132, 12.812], [4.663, 6.104, 12.48], [-0.01, 4.614, 12.819], [3.134, 4.674, 12.832], [1.59, 3.193, 13.282], [4.591, 3.138, 13.184], [9.864, 7.82, 14.418], [7.592, 8.262, 14.206], [5.72, 9.29, 14.89], [9.302, 10.043, 15.385], [6.216, 11.784, 14.735], [3.691, 12.365, 14.703], [8.048, 13.601, 15.4], [5.717, 6.802, 14.624], [4.17, 6.443, 16.548], [8.53, 8.247, 16.513], [6.429, 7.751, 16.562], [10.669, 8.785, 16.691], [7.153, 10.272, 16.508], [4.835, 11.153, 16.499], [8.806, 11.919, 16.695], [6.442, 12.799, 16.744], [9.466, 7.757, 18.471], [7.138, 8.668, 18.471], [4.811, 9.58, 18.471], [8.69, 10.492, 18.471], [6.363, 11.404, 18.471], [4.036, 12.316, 18.471], [7.914, 13.228, 18.471], [5.587, 6.845, 18.471], [3.648, 6.389, 20.49], [7.526, 7.301, 20.49], [5.199, 8.212, 20.49], [9.078, 9.124, 20.49], [6.751, 10.036, 20.49], [4.424, 10.948, 20.49], [8.302, 11.86, 20.49], [5.975, 12.772, 20.49]]}, "structure_relaxed_by_DFT": {"cell_angstrom": [[6.206, 0.0, 0.0], [0.0, 7.295, 0.0], [0.0, 0.0, 25.99]], "elements": ["Ta", "Ta", "C", "C", "Ta", "Ta", "Ta", "Ta", "C", "C", "Ta", "Ta", "Ta", "Ta", "C", "C", "Ta", "Ta", "Ta", "Ta", "C", "C", "Ta", "Ta", "Ta", "Ta", "C", "C", "Ta", "Ta", "Fe", "Fe", "Fe", "Fe", "Fe", "Fe", "Fe", "Fe", "Fe", "Fe", "Fe", "Fe", "Fe", "Fe", "Fe", "Fe", "Fe", "Fe", "Fe", "Fe", "Fe", "Fe", "Fe", "Fe", "Fe", "Fe", "Fe", "Fe", "Fe", "Fe", "Fe", "Fe"], "positions_angstrom": [[1.553, 5.422, 5.5], [4.656, 5.422, 5.5], [0.001, 3.929, 5.597], [3.104, 3.929, 5.597], [1.553, 2.494, 6.101], [4.656, 2.494, 6.101], [0.001, 0.162, 7.158], [3.104, 0.162, 7.158], [1.552, 5.945, 7.527], [4.655, 5.945, 7.527], [0.001, 4.449, 7.847], [3.104, 4.449, 7.847], [1.551, 2.131, 8.99], [4.654, 2.131, 8.99], [0.0, 0.624, 9.308], [3.103, 0.624, 9.308], [1.548, 6.417, 9.639], [4.656, 6.424, 9.609], [0.004, 4.095, 10.771], [3.101, 4.11, 10.76], [1.552, 2.613, 11.111], [4.651, 2.594, 11.073], [0.002, 1.087, 11.486], [3.082, 1.089, 11.46], [1.563, 6.128, 12.742], [4.678, 6.08, 12.529], [0.007, 4.609, 12.88], [3.121, 4.649, 12.878], [1.567, 3.177, 13.192], [4.601, 3.098, 13.148], [9.781, 7.867, 14.321], [7.545, 8.317, 14.407], [5.658, 9.433, 15.088], [9.121, 10.011, 15.522], [6.119, 11.896, 14.889], [3.58, 12.357, 14.791], [7.964, 13.572, 15.527], [5.648, 6.964, 14.807], [4.128, 6.307, 16.878], [8.606, 8.118, 16.915], [6.459, 7.683, 16.944], [10.697, 8.702, 16.95], [6.986, 10.062, 16.985], [4.697, 11.027, 16.992], [8.622, 11.838, 17.062], [6.356, 12.688, 17.148], [9.792, 7.729, 19.095], [7.465, 8.64, 19.095], [5.138, 9.552, 19.095], [9.016, 10.464, 19.095], [6.689, 11.376, 19.095], [4.362, 12.288, 19.095], [8.24, 13.2, 19.095], [5.913, 6.817, 19.095], [3.974, 6.361, 21.113], [7.852, 7.273, 21.113], [5.525, 8.184, 21.113], [9.404, 9.096, 21.113], [7.077, 10.008, 21.113], [4.75, 10.92, 21.113], [8.628, 11.832, 21.113], [6.301, 12.744, 21.113]]}, "run_times": ["search of a film's placings with PET-MAD (62 atoms): 86 s on 16 vCPUs (AMD EPYC).", "r²SCAN+rVV10 relaxation of a slab, 7 runs (30 to 62 atoms): 46 to 2,704 s each on 16 vCPUs (AMD EPYC, Intel Xeon)."]}